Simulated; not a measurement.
{"formula": "SrPS4", "space_group": "P-1", "property": "infrared spectrum", "method": {"name": "r²SCAN+rVV10, from the harmonic vibrations at Γ and the Born charges, with the response to a field in r²SCAN", "program": "dft", "known_error": "In our tests of r²SCAN on 200 measured infrared and Raman lines of 41 crystals, half of the frequencies were within 1.6% and nine in ten within 7%, soft ones worst, but no intensity was compared with a measurement."}, "notes": ["By symmetry, the optical modes are 18Ag, seen in Raman spectra alone; and 15Au, seen in infrared spectra alone.", "Only a few kinds of bond are examined in naming a mode's motion, so it may also stretch others.", "The lines are at their harmonic, transverse frequencies. Stability away from Γ wasn't calculated. Intensities are areas, averaged over directions and for a mole of the formula as it's written. A relative one has the largest as 100, and is null where symmetry forbids the line. Only the main shares of the kinetic energy are given.", "The remaining notes are on the crystal's structure and ground state.", "The gap in r²SCAN+rVV10 is typically 20 to 30% too narrow, by our tests."], "caution": "Some of these results are doubtful; see the notes after them.", "structure": {"cell": {"a": 6.188, "b": 6.975, "c": 7.587, "alpha": 81.8, "beta": 86.6, "gamma": 66.59}, "sites": [["Sr", "2i", 0.1704, 0.236, 0.2793], ["P", "2i", 0.2091, 0.2168, 0.7544], ["S", "2i", 0.0828, 0.6813, 0.0974], ["S", "2i", 0.2561, 0.9545, 0.6453], ["S", "2i", 0.2805, 0.4379, 0.5899], ["S", "2i", 0.4898, 0.8658, 0.078]], "relaxed_in": "r²SCAN+rVV10", "starting_structure": "a calculated one from the Alexandria database"}, "values": {"infrared_active_lines": 15, "strongest_line_cm-1": 583, "its_intensity_km_per_mol": 427, "total_intensity_km_per_mol": 1697, "highest_polar_longitudinal_frequency_cm-1": 637, "lines": [{"frequency_cm-1": 47, "symmetry": "Ag", "relative_intensity": null, "raman_active": true, "kinetic_energy": "Sr 85%"}, {"frequency_cm-1": 64, "symmetry": "Au", "relative_intensity": 4, "raman_active": false, "kinetic_energy": "S 59%, Sr 36%"}, {"frequency_cm-1": 77, "symmetry": "Ag", "relative_intensity": null, "raman_active": true, "kinetic_energy": "Sr 54%, S 35%"}, {"frequency_cm-1": 85, "symmetry": "Au", "relative_intensity": 6, "raman_active": false, "kinetic_energy": "S 81%, Sr 16%", "motion": "bends P₂S₈ groups"}, {"frequency_cm-1": 92, "symmetry": "Ag", "relative_intensity": null, "raman_active": true, "kinetic_energy": "Sr 75%, S 20%"}, {"frequency_cm-1": 104, "symmetry": "Au", "relative_intensity": 14, "raman_active": false, "kinetic_energy": "S 63%, Sr 33%"}, {"frequency_cm-1": 109, "symmetry": "Ag", "relative_intensity": null, "raman_active": true, "kinetic_energy": "S 72%, P 26%", "motion": "turns P₂S₈ groups"}, {"frequency_cm-1": 125, "symmetry": "Ag", "relative_intensity": null, "raman_active": true, "kinetic_energy": "S 59%, Sr 32%", "motion": "turns P₂S₈ groups"}, {"frequency_cm-1": 127, "symmetry": "Au", "relative_intensity": 13, "raman_active": false, "kinetic_energy": "S 61%, Sr 34%"}, {"frequency_cm-1": 139, "symmetry": "Au", "relative_intensity": 10, "raman_active": false, "kinetic_energy": "S 70%, Sr 26%", "motion": "bends P₂S₈ groups"}, {"frequency_cm-1": 143, "symmetry": "Ag", "relative_intensity": null, "raman_active": true, "kinetic_energy": "S 78%", "motion": "bends P₂S₈ groups"}, {"frequency_cm-1": 149, "symmetry": "Ag", "relative_intensity": null, "raman_active": true, "kinetic_energy": "S 86%"}, {"frequency_cm-1": 151, "symmetry": "Au", "relative_intensity": 20, "raman_active": false, "kinetic_energy": "S 49%, Sr 44%"}, {"frequency_cm-1": 161, "symmetry": "Ag", "relative_intensity": null, "raman_active": true, "kinetic_energy": "S 78%, Sr 19%"}, {"frequency_cm-1": 188, "symmetry": "Au", "relative_intensity": 11, "raman_active": false, "kinetic_energy": "S 97%", "motion": "bends P₂S₈ groups"}, {"frequency_cm-1": 202, "symmetry": "Ag", "relative_intensity": null, "raman_active": true, "kinetic_energy": "S 89%", "motion": "bends P₂S₈ groups"}, {"frequency_cm-1": 207, "symmetry": "Au", "relative_intensity": 1, "raman_active": false, "kinetic_energy": "S 99%", "motion": "bends P₂S₈ groups"}, {"frequency_cm-1": 226, "symmetry": "Ag", "relative_intensity": null, "raman_active": true, "kinetic_energy": "S 99%", "motion": "bends P₂S₈ groups"}, {"frequency_cm-1": 241, "symmetry": "Au", "relative_intensity": 6, "raman_active": false, "kinetic_energy": "S 89%", "motion": "bends P₂S₈ groups"}, {"frequency_cm-1": 244, "symmetry": "Ag", "relative_intensity": null, "raman_active": true, "kinetic_energy": "S 93%", "motion": "bends P₂S₈ groups"}, {"frequency_cm-1": 260, "symmetry": "Au", "relative_intensity": 14, "raman_active": false, "kinetic_energy": "S 84%, P 15%", "motion": "bends P₂S₈ groups"}, {"frequency_cm-1": 267, "symmetry": "Au", "relative_intensity": 14, "raman_active": false, "kinetic_energy": "S 84%", "motion": "bends P₂S₈ groups"}, {"frequency_cm-1": 272, "symmetry": "Ag", "relative_intensity": null, "raman_active": true, "kinetic_energy": "S 87%", "motion": "bends P₂S₈ groups"}, {"frequency_cm-1": 294, "symmetry": "Ag", "relative_intensity": null, "raman_active": true, "kinetic_energy": "S 76%, P 23%", "motion": "bends P₂S₈ groups"}, {"frequency_cm-1": 396, "symmetry": "Ag", "relative_intensity": null, "raman_active": true, "kinetic_energy": "S 83%, P 17%", "motion": "stretches P–S"}, {"frequency_cm-1": 397, "symmetry": "Au", "relative_intensity": 17, "raman_active": false, "kinetic_energy": "S 72%, P 28%", "motion": "stretches P–S"}, {"frequency_cm-1": 437, "symmetry": "Ag", "relative_intensity": null, "raman_active": true, "kinetic_energy": "S 95%"}, {"frequency_cm-1": 460, "symmetry": "Au", "relative_intensity": 71, "raman_active": false, "kinetic_energy": "S 61%, P 39%", "motion": "stretches P–S symmetrically"}, {"frequency_cm-1": 511, "symmetry": "Ag", "relative_intensity": null, "raman_active": true, "kinetic_energy": "S 62%, P 38%", "motion": "stretches P–S"}, {"frequency_cm-1": 583, "symmetry": "Au", "relative_intensity": 100, "raman_active": false, "kinetic_energy": "P 62%, S 38%", "motion": "stretches P–S antisymmetrically"}, {"frequency_cm-1": 596, "symmetry": "Ag", "relative_intensity": null, "raman_active": true, "kinetic_energy": "P 64%, S 36%", "motion": "stretches P–S antisymmetrically"}, {"frequency_cm-1": 610, "symmetry": "Au", "relative_intensity": 96, "raman_active": false, "kinetic_energy": "P 62%, S 38%", "motion": "stretches P–S antisymmetrically"}, {"frequency_cm-1": 621, "symmetry": "Ag", "relative_intensity": null, "raman_active": true, "kinetic_energy": "P 64%, S 36%", "motion": "stretches P–S antisymmetrically"}]}, "ground_state": {"method": "r²SCAN+rVV10", "program": "dft", "energy_above_hull_meV_per_atom": 61, "magnetic_order": "none"}, "notes_on_the_results": {"notes": ["The second strongest line, at 610 cm⁻¹, is 96% as strong as the strongest, so a small error could make them change places.", "The Born charges, as means over directions and each element's atoms, are 2.47 for Sr, 2.69 for P and −1.29 for S. A line's dipole needn't follow from the mean Born charges, since their principal values run from 1.82 to 2.89 for Sr and from −2.45 to 0.07 for S."]}, "run_times": {"this_property": ["r²SCAN+rVV10 finite-difference Γ-point phonons with their ground state (12 atoms, 60 k-points): 85 s on 16 vCPUs (AMD EPYC).", "r²SCAN DFPT permittivity and Born charges with their ground state (12 atoms, 60 k-points, further k-points of its own for the field's response): 22 s on 16 vCPUs (AMD EPYC).", "Together these used 29 vCPU-minutes."]}}